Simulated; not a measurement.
{"series": "Ions by the loss of Br from SFₙBr, in the gas", "what_changes": "the number of F ligands, n", "about": "These values are gathered from the members' own records, and the series may have further members that aren't given here. A pair of members is compared in the methods that have both. The methods disagree on it if two put it in opposite orders, each by more than any stated margin, and it's otherwise too close to tell if one is within that margin. Signs are counted likewise. A percentage is null where the mean size is within the margin. Agreement between methods doesn't show that they're right.", "quantities": [{"quantity": "the threshold at 0 K of dissociative attachment, with the electron on what is lost, in eV"}, {"quantity": "the threshold at 0 K of dissociative ionisation, in eV", "methods_and_checks": ["A threshold is the least energy that an electron has to bring for the parts at rest, with no barrier or resonance calculated, and a negative one means that the step gives out energy. Single points in PySCF, in a triple-zeta basis with diffuse functions (quadruple zeta for CCSD(T)), on ωB97X-D3(BJ) structures, with a shared spin–orbit shift and, unless the value is vertical, zero-point energy. A member may never have been made. Each ion has the lowest form that any start reached. Other isomers weren't searched for, and may lie lower. The check that follows covers only the members that are marked as within it. On 16 measured thresholds of dissociative ionisation (of halomethanes, three hydrides and three carbonyls), ωB97M-V is off by a mean of 0.25 eV (2.1%), which passes the limit of 3% that was set beforehand, as do its trends."], "members": [{"member": "e⁻ + SBr → S⁺ + Br + 2 e⁻", "ωB97M-V": 12.88, "PBE0-D3(BJ)": 13.04, "r²SCAN-D4": 13.06, "B2GP-PLYP-D3(BJ)": 12.66, "CCSD(T)": 12.64}, {"member": "e⁻ + SFBr → SF⁺ + Br + 2 e⁻", "ωB97M-V": 12.4, "PBE0-D3(BJ)": 12.45, "r²SCAN-D4": 12.41, "B2GP-PLYP-D3(BJ)": 12.25, "CCSD(T)": 12.35}, {"member": "e⁻ + SF2Br → SF2⁺ + Br + 2 e⁻", "ωB97M-V": 10.42, "PBE0-D3(BJ)": 10.7, "r²SCAN-D4": 10.84, "B2GP-PLYP-D3(BJ)": 10.47, "CCSD(T)": 10.44}, {"member": "e⁻ + SF3Br → SF3⁺ + Br + 2 e⁻", "ωB97M-V": 10.01, "PBE0-D3(BJ)": 10.24, "r²SCAN-D4": 10.35, "B2GP-PLYP-D3(BJ)": 10.05, "CCSD(T)": 10.01}, {"member": "e⁻ + SF4Br → SF4⁺ + Br + 2 e⁻", "note": "One start of SF4Br rearranged or fell apart, and ended 0.6 eV lower in the search's def2-SVP. The values are for the intact form.", "PBE0-D3(BJ)": 11.03, "r²SCAN-D4": 11.13, "B2GP-PLYP-D3(BJ)": 10.94, "CCSD(T)": 10.91}, {"member": "e⁻ + SF5Br → SF5⁺ + Br + 2 e⁻", "ωB97M-V": 11.43, "PBE0-D3(BJ)": 11.54, "r²SCAN-D4": 11.62, "B2GP-PLYP-D3(BJ)": 11.46, "CCSD(T)": 11.46}]}, {"quantity": "the threshold at 0 K of dissociative attachment, with the electron on what remains, in eV"}]}